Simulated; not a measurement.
{"formula": "CuZn11Mo12O48", "space_group": "P1", "property": "relaxed structure and formation energy", "method": {"name": "r²SCAN+U (U = 3 eV on Cu and 2.7 eV on Mo)", "program": "dft", "known_error": "On oxides, oxysalts and halides of mono- and divalent Cu in our tests, each left out of the fit of its elements' energies, it missed measured formation enthalpies by 0.02 eV per atom on average. Its competing phases and elements may have used any of our builds. Put on one zero, their energies agreed within 0.13 meV per atom in nine of ten, but about one magnetic run in fifty ended in another state."}, "notes": ["A learned potential took the relaxation's first steps, and DFT finished it. No distortion of lower symmetry was looked for, except any that an order of spins or orbitals brings, so the crystal may be unstable against one.", "The hull is built from a list of measured and predicted phases of these elements, in the same method. Most of those were relaxed by a learned potential and then loosely by DFT, which in a few left the potential's cell as it was.", "The energies of the metals with a U, and of O₂, F₂ and Cl₂, each have a shift that is fitted to measured formation enthalpies.", "A label such as Zn1 counts that element's sites, in the structure's order.", "The formation energy is relative to Cu's fitted energy, hcp Zn, Mo's fitted energy and O₂'s fitted energy.", "Our list of phases has no other structure of this formula, so none was compared.", "The relaxed crystal is itself among the listed phases, one from the Materials Project.", "In our tests on ten oxides and oxychlorides of divalent Cu, the gap in r²SCAN with a U missed measured ones by 0.4 eV on average, and was from 1.0 too narrow to 0.4 too wide.", "r²SCAN+U can choose the wrong magnetic order, or give one to a crystal that really has none."], "caution": "Some of these results are doubtful; see the notes after them.", "values": {"formation_energy_eV_per_atom": -1.861, "energy_above_hull_meV_per_atom": 6, "band_gap_eV": 2.45, "density_g_per_cm3": 4.34, "volume_Å3_per_atom": 14.37, "magnetic_order": "ferromagnetic", "kind_of_order_is_decided_in_this_method": false, "net_moment_μB_per_formula_unit": 1.0, "dimensions_of_bonding": 3, "is_polar": true, "nearest_neighbours_Å": {"Mo–O": 1.72, "Cu–O": 1.91, "Zn–O": 1.93}, "neighbours": {"Cu": "5 O (4 at 1.91 to 1.99 and 1 at 2.29 Å)", "Zn1, Zn2, Zn4, Zn5, Zn7, Zn8, Zn10 and Zn11": "6 O at 1.99 to 2.25 Å [ZnO₆ octahedron, uneven bonds, angles 76 to 104°]", "Zn3, Zn6 and Zn9": "5 O at 1.93 to 2.13 Å [distorted ZnO₅ trigonal bipyramid]", "Mo1, Mo2, Mo3, Mo4, Mo5, Mo6, Mo7, Mo8, Mo9, Mo10, Mo11 and Mo12": "4 O at 1.72 to 1.84 Å [MoO₄ tetrahedron, angles 106 to 115°]", "O1, O3, O4, O6, O9, O10, O11, O14, O15, O16, O17, O20, O21, O24, O25, O27, O28, O30, O32, O34, O35, O38, O39, O40, O44, O45 and O48": "1 Mo at 1.72 to 1.77 Å and 1 Zn at 1.93 to 2.08 Å (Mo–O–Zn 137 to 172°)", "O2": "1 Mo at 1.79 Å, 1 Zn at 2.06 Å and 1 Cu at 2.29 Å", "O5, O12, O13, O19, O22, O23, O26, O29, O31, O33, O36, O46 and O47": "1 Mo at 1.79 to 1.82 Å and 2 Zn at 2.01 to 2.22 Å", "O7, O8 and O43": "1 Mo at 1.81 to 1.84 Å, 1 Cu at 1.95 to 1.99 Å and 1 Zn at 2.08 to 2.18 Å", "O18, O37 and O42": "1 Mo at 1.79 Å and 2 Zn (1 at 1.99 to 2.00 and 1 at 2.25 Å)", "O41": "1 Mo at 1.76 Å and 1 Cu at 1.91 Å (Mo–O–Cu 161°)"}, "shortest_distances_of_other_pairs_Å": {"Cu–Zn": 3.11, "Zn–Zn": 3.12, "Cu–Mo": 3.25, "Zn–Mo": 3.28, "Mo–Mo": 3.81}, "lowest_mixture_of_other_formulas": [{"formula": "ZnMoO4", "space_group": "P2/c", "share_of_atoms": 0.917, "formation_energy_eV_per_atom": -1.896, "structure_is_from": "the Materials Project"}, {"formula": "CuMoO4", "space_group": "P-1", "share_of_atoms": 0.083, "formation_energy_eV_per_atom": -1.559, "structure_is_from": "the Materials Project"}], "energy_above_that_mixture_meV_per_atom": 6}, "structure": {"cell": {"a": 9.719, "b": 10.133, "c": 11.883, "alpha": 114.1, "beta": 100.88, "gamma": 94.16}, "sites": [["Cu", "1a", 0.0011, 0.0025, 0.0006], ["Zn", "1a", 0.0487, 0.1794, 0.8463], ["Zn", "1a", 0.0847, 0.3603, 0.497], ["Zn", "1a", 0.1371, 0.5562, 0.3556], ["Zn", "1a", 0.193, 0.7581, 0.9925], ["Zn", "1a", 0.4363, 0.7788, 0.8462], ["Zn", "1a", 0.4964, 0.981, 0.4862], ["Zn", "1a", 0.5478, 0.178, 0.3461], ["Zn", "1a", 0.5866, 0.36, 0.9955], ["Zn", "1a", 0.6387, 0.5558, 0.8548], ["Zn", "1a", 0.6964, 0.7565, 0.4964], ["Zn", "1a", 0.9364, 0.7801, 0.3468], ["Mo", "1a", 0.1958, 0.0264, 0.2895], ["Mo", "1a", 0.2198, 0.8942, 0.6196], ["Mo", "1a", 0.2997, 0.429, 0.7994], ["Mo", "1a", 0.3377, 0.1076, 0.042], ["Mo", "1a", 0.4116, 0.6465, 0.2208], ["Mo", "1a", 0.4361, 0.5107, 0.5499], ["Mo", "1a", 0.7008, 0.0244, 0.7937], ["Mo", "1a", 0.7182, 0.8911, 0.1192], ["Mo", "1a", 0.7981, 0.4287, 0.3], ["Mo", "1a", 0.8345, 0.1073, 0.5441], ["Mo", "1a", 0.9152, 0.6458, 0.722], ["Mo", "1a", 0.9367, 0.5122, 0.0515], ["O", "1a", 0.0039, 0.5153, 0.6268], ["O", "1a", 0.038, 0.7811, 0.8605], ["O", "1a", 0.0359, 0.6247, 0.0078], ["O", "1a", 0.0957, 0.9139, 0.3326], ["O", "1a", 0.1016, 0.7529, 0.477], ["O", "1a", 0.1267, 0.0233, 0.7088], ["O", "1a", 0.146, 0.9574, 0.1158], ["O", "1a", 0.156, 0.1233, 0.9845], ["O", "1a", 0.153, 0.1994, 0.3559], ["O", "1a", 0.1962, 0.3414, 0.8609], ["O", "1a", 0.2406, 0.3466, 0.6334], ["O", "1a", 0.2515, 0.5064, 0.4876], ["O", "1a", 0.2818, 0.6188, 0.8624], ["O", "1a", 0.2812, 0.5564, 0.2626], ["O", "1a", 0.3039, 0.809, 0.7085], ["O", "1a", 0.3259, 0.7354, 0.1358], ["O", "1a", 0.3513, 0.9821, 0.5771], ["O", "1a", 0.3565, 0.9184, 0.9822], ["O", "1a", 0.38, 0.0304, 0.3517], ["O", "1a", 0.3924, 0.1917, 0.2083], ["O", "1a", 0.4417, 0.1959, 0.9817], ["O", "1a", 0.4817, 0.5854, 0.7223], ["O", "1a", 0.4815, 0.4104, 0.8512], ["O", "1a", 0.4792, 0.3369, 0.4876], ["O", "1a", 0.5033, 0.5186, 0.1279], ["O", "1a", 0.5313, 0.7854, 0.3642], ["O", "1a", 0.5362, 0.621, 0.5045], ["O", "1a", 0.5979, 0.914, 0.8368], ["O", "1a", 0.5993, 0.75, 0.9772], ["O", "1a", 0.6267, 0.0215, 0.2099], ["O", "1a", 0.6528, 0.124, 0.4888], ["O", "1a", 0.6551, 0.1967, 0.855], ["O", "1a", 0.6545, 0.952, 0.621], ["O", "1a", 0.6955, 0.3403, 0.3614], ["O", "1a", 0.7388, 0.3462, 0.134], ["O", "1a", 0.7517, 0.5051, 0.988], ["O", "1a", 0.7793, 0.6184, 0.3626], ["O", "1a", 0.7846, 0.5576, 0.7658], ["O", "1a", 0.8014, 0.805, 0.2077], ["O", "1a", 0.8302, 0.7369, 0.6382], ["O", "1a", 0.8497, 0.9765, 0.0754], ["O", "1a", 0.8538, 0.9181, 0.4804], ["O", "1a", 0.8856, 0.0338, 0.8638], ["O", "1a", 0.891, 0.1886, 0.7108], ["O", "1a", 0.939, 0.1962, 0.4846], ["O", "1a", 0.9801, 0.4104, 0.3514], ["O", "1a", 0.9806, 0.5859, 0.224], ["O", "1a", 0.9827, 0.3397, 0.9898]], "relaxed_in": "r²SCAN+U (U = 3 eV on Cu and 2.7 eV on Mo)", "before_relaxation": {"source": "a calculated one from the Materials Project", "space_group": "P1", "cell": {"a": 9.881, "b": 10.345, "c": 12.091, "alpha": 114.36, "beta": 101.01, "gamma": 93.99}, "sites": [["Cu", "1a", 0, 0, 0], ["Zn", "1a", 0.0493, 0.1787, 0.8468], ["Zn", "1a", 0.084, 0.3608, 0.4964], ["Zn", "1a", 0.1371, 0.5553, 0.3543], ["Zn", "1a", 0.1914, 0.7559, 0.9927], ["Zn", "1a", 0.4384, 0.7802, 0.8468], ["Zn", "1a", 0.4967, 0.9824, 0.488], ["Zn", "1a", 0.5497, 0.1788, 0.3471], ["Zn", "1a", 0.5848, 0.3593, 0.9949], ["Zn", "1a", 0.6378, 0.5551, 0.8539], ["Zn", "1a", 0.6953, 0.756, 0.4961], ["Zn", "1a", 0.9387, 0.7809, 0.347], ["Mo", "1a", 0.1972, 0.0253, 0.2896], ["Mo", "1a", 0.2215, 0.8927, 0.6203], ["Mo", "1a", 0.2983, 0.4291, 0.7997], ["Mo", "1a", 0.3358, 0.1075, 0.0419], ["Mo", "1a", 0.4119, 0.6459, 0.2216], ["Mo", "1a", 0.4354, 0.5124, 0.5507], ["Mo", "1a", 0.701, 0.0242, 0.7929], ["Mo", "1a", 0.7219, 0.8923, 0.1196], ["Mo", "1a", 0.7981, 0.4293, 0.2996], ["Mo", "1a", 0.8354, 0.1083, 0.5427], ["Mo", "1a", 0.9126, 0.6446, 0.7214], ["Mo", "1a", 0.9353, 0.5124, 0.051], ["O", "1a", 0.0039, 0.5161, 0.6274], ["O", "1a", 0.0332, 0.7799, 0.8622], ["O", "1a", 0.0344, 0.6244, 0.0081], ["O", "1a", 0.0993, 0.9139, 0.3338], ["O", "1a", 0.1026, 0.7527, 0.4761], ["O", "1a", 0.1295, 0.0202, 0.7129], ["O", "1a", 0.1468, 0.9542, 0.1147], ["O", "1a", 0.1523, 0.1239, 0.9882], ["O", "1a", 0.1516, 0.1969, 0.3546], ["O", "1a", 0.1958, 0.3402, 0.8599], ["O", "1a", 0.2385, 0.3469, 0.6335], ["O", "1a", 0.2501, 0.5033, 0.4852], ["O", "1a", 0.2802, 0.6185, 0.8638], ["O", "1a", 0.2818, 0.5553, 0.2623], ["O", "1a", 0.3066, 0.8048, 0.7057], ["O", "1a", 0.3263, 0.7342, 0.1364], ["O", "1a", 0.352, 0.9826, 0.5794], ["O", "1a", 0.3554, 0.9189, 0.9792], ["O", "1a", 0.3821, 0.0335, 0.3551], ["O", "1a", 0.3945, 0.1897, 0.2083], ["O", "1a", 0.4375, 0.1977, 0.9823], ["O", "1a", 0.4801, 0.5858, 0.7237], ["O", "1a", 0.4809, 0.4108, 0.8515], ["O", "1a", 0.482, 0.3406, 0.4879], ["O", "1a", 0.504, 0.5183, 0.129], ["O", "1a", 0.5309, 0.7855, 0.3659], ["O", "1a", 0.534, 0.6243, 0.5072], ["O", "1a", 0.5989, 0.9137, 0.8349], ["O", "1a", 0.6024, 0.7524, 0.9761], ["O", "1a", 0.6302, 0.0204, 0.2127], ["O", "1a", 0.6527, 0.1262, 0.4904], ["O", "1a", 0.6528, 0.1953, 0.8542], ["O", "1a", 0.6548, 0.9523, 0.6198], ["O", "1a", 0.6956, 0.3402, 0.3597], ["O", "1a", 0.7379, 0.347, 0.1334], ["O", "1a", 0.7499, 0.5032, 0.9858], ["O", "1a", 0.7792, 0.6186, 0.3633], ["O", "1a", 0.7816, 0.5548, 0.7628], ["O", "1a", 0.8068, 0.8045, 0.2054], ["O", "1a", 0.8279, 0.7352, 0.6373], ["O", "1a", 0.852, 0.9805, 0.0771], ["O", "1a", 0.8545, 0.9193, 0.4783], ["O", "1a", 0.8867, 0.034, 0.8633], ["O", "1a", 0.8952, 0.1892, 0.7092], ["O", "1a", 0.9379, 0.1971, 0.4826], ["O", "1a", 0.9805, 0.4105, 0.3509], ["O", "1a", 0.9805, 0.5859, 0.2241], ["O", "1a", 0.9822, 0.3407, 0.9881]]}}, "notes_on_the_results": {"notes": ["Through its 5 O, Cu shares edges with 2 Zn, and corners with 5 Mo. Through its 5 to 6 O, each Zn shares edges with 0 to 1 Cu and 0 to 2 Zn, and corners with 5 to 6 Mo. Through its 4 O, each Mo shares corners with 0 to 1 Cu and 4 to 6 Zn.", "The ZnMoO₄ in the mixture lies 7 meV per atom below a measured form, which is in space group P-1 (COD 1528282).", "The magnetic order is undecided, since the lowest states are too close to rank with confidence. The spins lie 9.7 Å or more apart and hardly couple, so they would be paramagnetic at all but the lowest temperatures.", "Occupations of the d shells' natural orbitals, out of 1 for each spin, with U = 3 eV on Cu and 2.7 eV on Mo: Cu, majority 0.99 × 4, 0.98 and minority 1.00, 0.99 × 3, 0.29; Mo1, 0.41, 0.40, 0.39 × 2, 0.38 in both spins; Mo2, 0.41, 0.40, 0.39, 0.38 × 2 in both spins; Mo3, 0.40 × 2, 0.39, 0.38 × 2 in both spins. Other sites are left out.", "The electrons with a U may settle in several states, and this is the lowest that a search found in this cell.", "Whether the band gap is direct is left open, since the calculated cell is nearly 2 copies of a smaller one, whose bands it folds together."]}, "run_times": {"relaxation_and_ground_state": ["The learned potential PET-MAD, first guess at the structure, which DFT may not use (72 atoms): 51 s on 4 vCPUs (AMD EPYC).", "r²SCAN+U single point, 2 runs (72 atoms, spin-polarised): 5 s (12 k-points) and 9 s (48 k-points) on one H100 GPU.", "r²SCAN+U single point, 13 runs: from 48 s (72 atoms, 8 k-points, light settings) to 4.7 min (72 atoms, 12 k-points, spin-polarised) on 4 vCPUs, summing to 37 min.", "r²SCAN+U single point, 4 runs (spin-polarised): from 58 s (72 atoms, 8 k-points, light settings) to 5.5 min (72 atoms, 45 k-points) on 16 vCPUs, summing to 9.6 min.", "r²SCAN+U single point (144 atoms, 24 k-points, spin-polarised): 5.9 min on 32 vCPUs (AMD EPYC).", "r²SCAN+U search for the lowest filling of the orbitals, 2 runs (72 atoms, 4 k-points, spin-polarised, light settings): 2.0 to 8.6 min each on 4 vCPUs (Intel Xeon).", "r²SCAN+U relaxation (72 atoms, 12 k-points, spin-polarised, 6 steps): 2.9 min on 16 vCPUs (AMD EPYC).", "r²SCAN+U single point with band energies, 2 runs (72 atoms, 48 k-points, spin-polarised): 9.4 min (bands at 78 k-points) and 9.9 min (bands at 74 k-points) on 16 vCPUs (AMD EPYC).", "Together these used 15 vCPU-hours and 15 s of an H100."]}}